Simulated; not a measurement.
{"formula": "NbO2", "space_group": "I4_1/a", "property": "a calculation that gave no result", "of": "the electronic and static permittivities, Born charges and optical vibrations at Γ", "method": {"name": "the dielectric response, starting from the crystal as relaxed in HSE06+D3", "program": "our DFT code", "in_general": "Perturbation theory gives the electronic permittivity and, except in most magnets, the Born charges. Where it can't take the ground state's functional, another stands in. Harmonic vibrations give the ions' part. Against measurements, r²SCAN's electronic permittivity was typically 5% off (HSE06's 2%), at worst 31% high or 66% low, and the top frequency 3%. Across 120 crystals, r²SCAN's static permittivity was typically 4% off below 20, and 21% above. Our DFT code gives the electrons' response and force constants. A repeat uses VASP. Our own scripts take slopes where runs give only forces or Berry phases, impose symmetry and sum rules, find the modes, and apply Gonze and Lee's formulas."}, "notes": ["Its times may leave out other runs that it had begun."], "structure": {"origin_choice": 2, "cell": {"a": 13.626, "c": 5.904}, "sites": [["Nb", "16f", 0.1141, 0.1248, 0.4731], ["Nb", "16f", 0.1251, 0.3853, 0.221], ["O", "16f", 0.0127, 0.3744, -0.0064], ["O", "16f", 0.0258, 0.3754, 0.5017], ["O", "16f", 0.1251, 0.0248, 0.7492], ["O", "16f", 0.1248, 0.0129, 0.2555]], "relaxed_in": "HSE06+D3", "starting_structure": "a measured one from the Crystallography Open Database"}, "notes_on_the_results": {"notes": ["It was stopped before it finished."]}, "run_times": {"this_calculation": ["Our DFT code, HSE06+D3 DFPT Γ-point phonons with their ground state (48 atoms, 3×3×3 k-mesh): 3.8 h on 32 vCPUs (Intel Xeon).", "Our DFT code, r²SCAN DFPT Γ-point phonons with their ground state, 2 runs (48 atoms): 50 min (3×3×3 k-mesh) and 3.2 h (81 k-points) on 16 vCPUs (Intel Xeon).", "Our DFT code, HSE06 single point (48 atoms, 24 k-points): 6.7 min on 16 vCPUs (Intel Xeon).", "Our DFT code, HSE06 DFPT permittivity and Born charges with their ground state, unfinished (48 atoms, 24 k-points): 10 h on 32 vCPUs (Intel Xeon).", "Together these used 509 vCPU-hours."]}}